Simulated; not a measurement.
{"formula": "LiCmOSe", "space_group": "P4/nmm", "property": "relaxed structure and formation energy", "method": {"name": "r²SCAN", "program": "dft", "known_error": "On compounds of Pa to Cm in our tests, with or without rVV10, it missed over 50 measured formation enthalpies by 0.07 to 0.08 eV per atom and 147 volumes by 2.2% on average."}, "notes": ["DFT took every step of the relaxation. No distortion of lower symmetry was looked for, except any that an order of spins or orbitals brings, so the crystal may be unstable against one.", "The values with spin–orbit coupling rest on a further run, with no atom moved and the spins started along c. All the others leave it out. With Pa to Cm we haven't tested the coupling's effect on the formation energy against measurement, and it can differ much between functionals and between programs.", "The hull is built from a list of measured and predicted phases of these elements, in the same method. Most of those were relaxed by a learned potential and then loosely by DFT, which in a few left the potential's cell as it was.", "In our tests the cohesive energies of Th to Cm missed by up to 1 eV per atom.", "The density takes Cm's mass number as 247.", "Our list of phases has no other structure of this formula, so none was compared.", "Nearly all the compounds of Cm from which the hull is built are copies of like elements' compounds, so a missing competing phase is likelier than usual.", "Curium has no stable isotope, so this crystal is radioactive.", "The gap in r²SCAN is typically 20 to 30% too narrow, by our tests.", "With spin–orbit coupling a gap in r²SCAN is usually too narrow, so it needn't be nearer the real one than the gap without.", "r²SCAN can choose the wrong magnetic order, or give one to a crystal that really has none."], "structure": {"origin_choice": 2, "cell": {"a": 3.977, "c": 8.987}, "sites": [["Li", "2a", 0.75, 0.25, 0], ["Cm", "2c", 0.25, 0.25, 0.3679], ["O", "2b", 0.75, 0.25, 0.5], ["Se", "2c", 0.25, 0.25, 0.8247]], "relaxed_in": "r²SCAN", "before_relaxation": {"source": "a guess, made by putting other elements into another crystal's structure, with its cell estimated from like compounds, by learned potentials and a fit to DFT's volumes", "space_group": "P4/nmm", "origin_choice": 2, "cell": {"a": 3.981, "c": 8.975}, "sites": [["Li", "2a", 0.75, 0.25, 0], ["Cm", "2c", 0.25, 0.25, 0.3742], ["O", "2b", 0.75, 0.25, 0.5], ["Se", "2c", 0.25, 0.25, 0.8233]]}}, "values": {"formation_energy_eV_per_atom": -2.527, "energy_above_hull_meV_per_atom": 0, "cohesive_energy_eV_per_atom": 5.21, "band_gap_eV": 3.0, "gap_is_direct": false, "least_direct_gap_eV": 3.02, "density_g_per_cm3": 8.15, "volume_Å3_per_atom": 17.77, "magnetic_order": "antiferromagnetic", "kind_of_order_is_decided_in_this_method": true, "net_moment_μB_per_formula_unit": 0.0, "formation_energy_with_spin_orbit_eV_per_atom": -2.51, "band_gap_with_spin_orbit_eV": 2.81, "dimensions_of_bonding": 3, "is_polar": false, "nearest_neighbours_Å": {"Cm–O": 2.32, "Li–Se": 2.54}, "neighbours": {"Li": "4 Se at 2.54 Å [LiSe₄ tetrahedron, angles 103 to 113°]", "Cm": "4 O at 2.32 Å and 4 Se at 3.30 Å [CmO₄Se₄ square antiprism]", "O": "4 Cm at 2.32 Å", "Se": "4 Li at 2.54 Å and 4 Cm at 3.30 Å"}, "shortest_distances_of_other_pairs_Å": {"Li–Li": 2.81, "Cm–Cm": 3.68, "Li–Cm": 3.86}, "lowest_mixture_of_other_formulas": [{"formula": "Cm2O2Se", "space_group": "P-3m1", "share_of_atoms": 0.625, "formation_energy_eV_per_atom": -3.186, "structure_is_by_analogy": true}, {"formula": "Li2Se", "space_group": "Fm-3m", "share_of_atoms": 0.375, "formation_energy_eV_per_atom": -1.429, "structure_is_from": "the Materials Project"}], "energy_above_that_mixture_meV_per_atom": 0}, "notes_on_the_results": {"notes": ["Through its 4 Se, Li shares edges with 4 Li and 4 Cm, and corners with 4 Li (Li–Se–Li 103°) and 8 Cm. Through its 4 O and 4 Se, Cm shares faces with 4 Cm, edges with 4 Li and 4 Cm, and corners with 8 Li and 4 Cm.", "The formation energy is relative to bcc Li, antiferromagnetic distorted double hcp Cm, O₂ molecules and trigonal Se.", "The relaxed crystal is itself among the listed phases, one built by analogy with a form of LiGdOSe.", "The band gap is indirect, from a point near k = (0.21, 0, 0) to Γ. The least direct gap lies at Γ. Here k is in the reciprocal axes of the conventional cell."]}, "run_times": {"relaxation_and_ground_state": ["r²SCAN single point, 10 runs (spin-polarised): from 16 s (8 atoms, 64 k-points, light settings) to 1.7 min (32 atoms, 16 k-points, light settings) on 4 vCPUs (Intel Xeon), summing to 7.2 min.", "r²SCAN relaxation, 2 runs (8 atoms, 64 k-points, spin-polarised, 7 steps): 2.0 to 2.2 min each on 4 vCPUs (Intel Xeon).", "r²SCAN single point with band energies, 3 runs (8 atoms, spin-polarised): from 34 s (75 k-points, bands at 11 k-points) to 94 s (294 k-points, bands at 64 k-points) on 4 vCPUs (Intel Xeon), summing to 3.1 min.", "r²SCAN+SOC single point with band energies (8 atoms, 75 k-points, bands at 11 k-points): 1.8 min on 4 vCPUs (Intel Xeon).", "r²SCAN+SOC single point with band energies (8 atoms, 75 k-points, with a search for the band edges over many further k-points): 32 s on 16 vCPUs (AMD EPYC).", "Together these used 74 vCPU-minutes."]}}